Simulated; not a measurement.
{"material": "amorphous SiO₂/largely crystalline HfO₂ with an oxide layer of 75% Ga and 25% Nb", "family": "dipole layers between amorphous silica and largely crystalline hafnia", "design": {"dopant": "Nb", "codopant": "Ga", "share": 75}, "added_cations_1e14_per_cm2": {"Ga": 5.44, "Nb": 1.81}, "method": "Learned potentials made this structure. NEP89 quenched the two films, and PET-MAD relaxed them, and then, with every mass set to 25 u, melted the middle of the stack at 5000 K, held it at 3200 K for 4.5 ps, cooled it to 1400 K in 9 ps and then to 100 K, and relaxed it. r²SCAN at 500 eV (PAW, Γ point, dipole correction) then relaxed it for up to 12 steps, towards 0.12 eV/Å. Atoms tagged 0 stayed where the potentials put them, and those tagged 2 moved as one body. The undoped stacks' and crystalline oxides' values were calculated beforehand in the DFT code, with the same PAW files. A threshold shift is the vacuum step of a blank, which is the same stack with a layer of HfO₂, less this stack's.", "check_against_measurements": "This method missed its check: for six elements, differences between mean shifts were 0.32 V off, where 0.25 was allowed and predicting no change gives 0.44. That supports a large change's direction, and not its size. The other quantities are unchecked. No measured shift was compared for Ga. No measured shift was compared for Nb.", "limits": "There is no silicon channel, gate metal or fixed charge, and the layer was put at the interface by hand. The potentials have no explicit long-range electrostatics. PET-MAD's energies favour large dipoles more than r²SCAN's do, so it probably exaggerates differences between layers. The slab's free faces can set its gap. The melt's height is fixed by an assumed volume for each oxide, which the added thickness mostly repeats.", "note": "This is one small glass. Its step scatters from glass to glass by 0.6 to 1.2 V, depending on the layer, so only the mean of many is a prediction. A state's shares are as the DFT code divides it among the atoms, and another division would give other shares.", "zero_of_the_shifts": "The blank only adds HfO₂ to HfO₂, which should shift nothing, yet its vacuum step lies 0.26 ± 0.05 V from that of the stack with no layer, for an unknown cause. So the zero of these shifts is unsure by about that much, and those from the blank were mostly more negative than the measured ones.", "threshold_shift_of_all_cells_V": {"mean": 0.107, "standard_error": 0.062, "cells": 126, "mean_from_the_stack_with_no_layer": 0.369}, "r2SCAN": {"vacuum_step_hafnia_less_silica_eV": -0.901, "slab_gap_eV": 3.554, "highest_filled_state_shares": {"O": 0.94, "Si": 0.0, "Hf": 0.02, "Nb": 0.01, "Ga": 0.04}, "lowest_empty_state_shares": {"O": 0.35, "Si": 0.01, "Hf": 0.03, "Nb": 0.57, "Ga": 0.04}, "threshold_shift_V": -0.154, "largest_force_left_eV_per_angstrom": 0.119, "dopants": {"Ga": {"effective_coordination_number": 4.02, "oxygen_bond_angstrom": 1.85, "share_of_its_oxygens_on_Si": 0.09, "share_of_its_oxygens_on_Hf": 0.68}, "Nb": {"effective_coordination_number": 3.77, "oxygen_bond_angstrom": 1.857, "share_of_its_oxygens_on_Si": 0.11, "share_of_its_oxygens_on_Hf": 0.33}}, "Si_O_Si_bridges": 45, "oxygens_on_one_Si": 6, "O_O_bonds": 0}, "structure_from_the_learned_potentials": {"cell_angstrom": [10.5, 10.5, 29.0], "elements": "O Si O O O Si Si Si Si O O Si O O Si O O Si O O O Si O O O O O Si Si Si O O O O O Si O Si O Si O O O Si Si O O O Si Si O O Si O Si O O O O O O Si O O Si O O O O O O Si Hf O O Hf O Hf O Hf O O Hf O Hf O O O O O Hf Hf Hf O O Hf O O O Hf O Hf O Hf O O O O Hf Hf Hf Hf O Hf O O O Hf O O O O O Hf O Hf O O O O Hf O O O O Hf O O O O O Hf O O O Nb O O O O O O Ga Ga O Ga Nb O Ga O O O Ga O O Ga", "tags": "0001011010000111101011011110001101000101110000011001111010000110010101112222112111222211111122212211222211112211122221122121221111122111212222111111111111111111111111", "positions_angstrom": [[9.705, 2.914, 5.384], [5.353, 4.503, 6.795], [2.316, 9.972, 5.909], [6.148, 3.728, 10.684], [0.91, 6.389, 7.725], [9.431, 6.334, 12.059], [5.993, 0.137, 11.682], [0.956, 6.766, 6.126], [1.857, 7.173, 11.669], [6.154, 0.969, 7.991], [7.594, 1.298, 5.823], [10.492, 2.656, 8.535], [0.578, 3.699, 7.439], [7.714, 8.798, 9.958], [4.913, 2.69, 10.941], [1.657, 7.378, 10.075], [1.829, 10.35, 10.692], [9.18, 1.547, 6.161], [5.307, 10.151, 10.257], [6.654, 5.392, 6.416], [3.696, 3.532, 11.533], [2.009, 10.114, 12.322], [1.204, 1.643, 8.913], [0.659, 0.048, 13.146], [8.771, 6.762, 13.478], [5.435, 1.624, 12.004], [1.888, 6.552, 15.385], [7.882, 5.614, 7.421], [3.874, 9.891, 6.446], [2.011, 6.292, 8.911], [0.472, 6.614, 12.244], [6.368, 6.33, 10.028], [5.508, 2.968, 6.278], [1.187, 3.87, 11.845], [10.183, 0.298, 5.812], [0.75, 9.684, 6.375], [4.953, 0.424, 5.743], [7.691, 7.236, 9.677], [9.308, 1.839, 7.76], [2.514, 4.533, 11.22], [9.838, 10.455, 10.029], [4.508, 7.49, 14.798], [0.666, 5.363, 5.303], [6.073, 1.426, 6.425], [3.725, 6.947, 6.608], [9.153, 5.271, 6.577], [5.13, 4.514, 8.416], [2.203, 4.853, 9.641], [10.173, 3.43, 11.547], [10.303, 4.247, 6.118], [4.221, 5.457, 6.151], [9.939, 3.301, 9.951], [0.836, 0.099, 9.398], [7.582, 0.384, 11.387], [6.31, 4.777, 9.497], [3.804, 10.355, 8.01], [9.822, 2.12, 12.384], [2.442, 7.147, 5.672], [4.506, 8.368, 6.371], [0.769, 9.697, 8.008], [0.193, 8.203, 5.909], [8.64, 9.781, 10.877], [9.168, 8.916, 12.132], [7.91, 7.113, 8.072], [4.909, 0.551, 8.96], [2.232, 8.492, 12.471], [7.689, 4.542, 8.643], [4.389, 1.96, 9.591], [3.37, 6.848, 8.204], [3.274, 0.172, 13.123], [8.886, 6.575, 10.579], [10.208, 1.252, 13.711], [0.898, 6.532, 23.259], [0.889, 2.53, 21.691], [0.897, 5.055, 21.875], [4.396, 1.278, 23.271], [0.9, 3.65, 17.55], [2.838, 10.199, 17.342], [2.647, 5.382, 23.691], [9.625, 4.617, 18.064], [5.91, 6.398, 19.537], [5.764, 1.869, 15.009], [6.145, 3.941, 22.165], [6.148, 0.13, 23.697], [0.894, 1.275, 23.271], [7.894, 10.309, 21.877], [4.977, 3.335, 17.708], [6.174, 3.7, 20.01], [6.047, 8.95, 19.998], [6.785, 5.387, 14.479], [7.683, 7.649, 19.551], [4.521, 2.413, 19.51], [7.896, 6.531, 23.262], [4.392, 7.779, 21.683], [0.896, 10.31, 21.869], [9.454, 10.109, 17.792], [2.644, 2.572, 23.645], [7.891, 2.532, 21.685], [2.958, 1.653, 16.371], [5.912, 10.075, 18.106], [6.148, 7.821, 23.639], [7.895, 1.28, 23.269], [4.397, 10.306, 21.882], [2.646, 3.94, 22.169], [3.803, 4.234, 15.175], [4.289, 8.677, 18.005], [2.885, 3.594, 19.884], [10.012, 8.735, 15.68], [6.145, 9.193, 22.167], [9.645, 9.196, 22.155], [8.789, 8.854, 14.128], [4.235, 7.567, 19.647], [9.32, 5.21, 16.002], [4.396, 6.526, 23.266], [2.639, 7.824, 23.636], [9.638, 2.576, 23.647], [7.891, 7.781, 21.676], [1.071, 7.717, 19.577], [2.645, 6.384, 19.896], [9.647, 5.386, 23.689], [4.395, 5.055, 21.876], [1.354, 8.578, 17.747], [9.646, 7.827, 23.626], [4.388, 9.59, 14.458], [4.392, 2.528, 21.686], [2.644, 9.192, 22.161], [7.634, 8.908, 18.004], [8.144, 6.032, 18.44], [7.947, 0.594, 16.836], [9.447, 3.792, 19.94], [8.013, 2.32, 19.601], [9.647, 0.132, 23.687], [6.146, 5.38, 23.69], [3.946, 0.686, 18.727], [5.784, 9.668, 12.947], [6.341, 4.876, 18.245], [2.641, 0.13, 23.69], [6.33, 1.188, 19.259], [7.895, 5.059, 21.874], [0.898, 7.781, 21.673], [6.143, 2.572, 23.64], [9.644, 3.943, 22.17], [9.637, 8.56, 19.71], [8.269, 3.017, 14.637], [7.858, 3.483, 17.878], [3.594, 5.915, 15.835], [5.614, 6.047, 16.723], [0.782, 0.522, 17.322], [9.221, 0.823, 19.258], [7.151, 8.487, 15.07], [8.813, 0.456, 14.203], [0.483, 5.934, 18.755], [1.185, 2.165, 16.493], [6.251, 6.973, 15.273], [0.364, 2.14, 14.862], [1.215, 8.152, 15.911], [8.501, 4.795, 14.442], [9.25, 4.646, 12.304], [4.481, 2.656, 15.992], [2.631, 8.957, 20.079], [2.9, 5.956, 11.915], [4.911, 10.261, 16.287], [7.486, 1.477, 15.307], [3.259, 5.605, 17.6], [2.564, 9.354, 15.477], [2.072, 4.829, 18.803]]}, "structure_after_r2SCAN": {"cell_angstrom": [10.5, 10.5, 29.0], "elements": "O Si O O O Si Si Si Si O O Si O O Si O O Si O O O Si O O O O O Si Si Si O O O O O Si O Si O Si O O O Si Si O O O Si Si O O Si O Si O O O O O O Si O O Si O O O O O O Si Hf O O Hf O Hf O Hf O O Hf O Hf O O O O O Hf Hf Hf O O Hf O O O Hf O Hf O Hf O O O O Hf Hf Hf Hf O Hf O O O Hf O O O O O Hf O Hf O O O O Hf O O O O Hf O O O O O Hf O O O Nb O O O O O O Ga Ga O Ga Nb O Ga O O O Ga O O Ga", "tags": "0001011010000111101011011110001101000101110000011001111010000110010101112222112111222211111122212211222211112211122221122121221111122111212222111111111111111111111111", "positions_angstrom": [[9.705, 2.914, 5.384], [5.353, 4.503, 6.795], [2.316, 9.972, 5.909], [6.139, 3.73, 10.691], [0.91, 6.389, 7.725], [9.36, 6.393, 11.984], [5.969, 0.142, 11.634], [0.956, 6.766, 6.126], [1.793, 7.164, 11.677], [6.154, 0.969, 7.991], [7.594, 1.298, 5.823], [10.492, 2.656, 8.535], [0.578, 3.699, 7.439], [7.641, 8.829, 9.867], [4.901, 2.692, 10.941], [1.62, 7.351, 10.08], [1.828, 10.309, 10.612], [9.18, 1.547, 6.161], [5.249, 10.126, 10.244], [6.654, 5.392, 6.416], [3.681, 3.538, 11.519], [1.952, 10.119, 12.235], [1.204, 1.643, 8.913], [0.573, 0.051, 12.975], [8.487, 6.752, 13.287], [5.401, 1.609, 11.993], [1.471, 6.397, 14.958], [7.882, 5.614, 7.421], [3.874, 9.891, 6.446], [2.011, 6.292, 8.911], [0.374, 6.725, 12.277], [6.364, 6.328, 10.033], [5.508, 2.968, 6.278], [1.147, 3.826, 11.817], [10.183, 0.298, 5.812], [0.75, 9.684, 6.375], [4.953, 0.424, 5.743], [7.66, 7.259, 9.651], [9.308, 1.839, 7.76], [2.475, 4.508, 11.218], [9.812, 10.457, 9.985], [4.142, 7.229, 14.438], [0.666, 5.363, 5.303], [6.073, 1.426, 6.425], [3.725, 6.947, 6.608], [9.153, 5.271, 6.577], [5.13, 4.514, 8.416], [2.204, 4.851, 9.636], [10.131, 3.436, 11.472], [10.303, 4.247, 6.118], [4.221, 5.457, 6.151], [9.927, 3.378, 9.876], [0.813, 0.1, 9.372], [7.528, 0.44, 11.247], [6.311, 4.774, 9.499], [3.804, 10.355, 8.01], [9.699, 2.082, 12.169], [2.442, 7.147, 5.672], [4.506, 8.368, 6.371], [0.769, 9.697, 8.008], [0.193, 8.203, 5.909], [8.572, 9.805, 10.785], [9.014, 8.902, 12.043], [7.91, 7.113, 8.072], [4.909, 0.551, 8.96], [2.257, 8.499, 12.42], [7.689, 4.542, 8.643], [4.394, 1.964, 9.583], [3.37, 6.848, 8.204], [3.238, 0.174, 13.0], [8.908, 6.614, 10.473], [9.992, 1.164, 13.49], [0.491, 6.314, 22.854], [0.482, 2.312, 21.286], [0.49, 4.837, 21.471], [3.989, 1.06, 22.867], [0.528, 3.478, 17.253], [2.435, 9.986, 17.051], [2.24, 5.164, 23.287], [9.232, 4.423, 17.709], [5.488, 6.197, 19.085], [5.542, 1.898, 14.834], [5.738, 3.723, 21.76], [5.741, -0.088, 23.293], [0.487, 1.057, 22.866], [7.487, 10.091, 21.472], [4.529, 3.156, 17.38], [5.784, 3.489, 19.621], [5.628, 8.732, 19.61], [6.457, 5.223, 13.982], [7.27, 7.433, 19.161], [4.125, 2.198, 19.14], [7.489, 6.313, 22.857], [3.985, 7.561, 21.279], [0.489, 10.092, 21.465], [9.128, 9.864, 17.504], [2.237, 2.354, 23.241], [7.484, 2.314, 21.281], [2.602, 1.43, 16.091], [5.538, 9.877, 17.754], [5.741, 7.603, 23.234], [7.488, 1.062, 22.865], [3.99, 10.088, 21.478], [2.239, 3.722, 21.765], [3.295, 3.974, 14.803], [3.914, 8.46, 17.582], [2.487, 3.386, 19.504], [9.617, 8.635, 15.363], [5.738, 8.975, 21.762], [9.238, 8.978, 21.751], [8.265, 8.818, 13.947], [3.832, 7.368, 19.24], [8.906, 5.129, 15.71], [3.989, 6.308, 22.862], [2.232, 7.606, 23.232], [9.231, 2.358, 23.243], [7.484, 7.563, 21.272], [0.666, 7.501, 19.19], [2.252, 6.179, 19.521], [9.24, 5.168, 23.285], [3.988, 4.837, 21.472], [0.911, 8.371, 17.364], [9.239, 7.609, 23.222], [4.172, 9.332, 14.213], [3.985, 2.31, 21.282], [2.237, 8.974, 21.757], [7.261, 8.712, 17.659], [7.746, 5.806, 18.102], [7.673, 0.383, 16.496], [9.04, 3.581, 19.563], [7.642, 2.09, 19.211], [9.24, -0.086, 23.282], [5.739, 5.162, 23.285], [3.595, 0.445, 18.398], [5.835, 9.619, 12.874], [5.959, 4.633, 17.864], [2.234, -0.088, 23.286], [5.955, 0.996, 18.872], [7.488, 4.841, 21.469], [0.491, 7.563, 21.268], [5.736, 2.354, 23.236], [9.237, 3.725, 21.766], [9.24, 8.362, 19.324], [7.996, 2.926, 14.277], [7.492, 3.24, 17.468], [3.146, 5.682, 15.422], [5.189, 5.67, 16.291], [0.43, 0.341, 17.051], [8.862, 0.596, 18.957], [6.679, 8.244, 14.926], [8.593, 0.39, 13.937], [0.064, 5.736, 18.424], [0.856, 1.983, 16.256], [5.862, 6.672, 14.926], [0.051, 2.097, 14.649], [0.83, 8.002, 15.509], [8.196, 4.698, 14.109], [9.228, 4.676, 12.173], [4.078, 2.47, 15.665], [2.229, 8.759, 19.648], [2.797, 5.925, 11.955], [4.619, 10.143, 15.936], [7.24, 1.457, 15.097], [2.783, 5.455, 17.186], [2.271, 9.151, 15.181], [1.677, 4.634, 18.441]]}, "run_times": ["melt and quench of 2 cells with the learned potential PET-MAD, 64 runs (166 atoms): 2,062 to 4,913 s each on 4 vCPUs (AMD EPYC, Intel Xeon).", "r²SCAN relaxation, 128 runs (166 atoms): 105 to 1,262 s each on 16 vCPUs (AMD EPYC, Intel Xeon).", "HSE06 single point, 4 runs (166 atoms): 441 to 734 s each on 16 vCPUs (AMD EPYC)."]}